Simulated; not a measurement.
{"formula": "InAlN2", "space_group": "Pna2_1", "property": "a calculation that gave no result", "of": {"calculation": "a search for hops in a learned potential", "settings": {"ion": "Al", "by": "interstitial"}}, "method": {"name": "a search for hops in a learned potential, for the crystal as relaxed in r²SCAN", "program": "UPET 0.3.1, and the DFT code"}, "notes": ["The remaining notes are on the crystal's structure and ground state.", "The gap in r²SCAN is typically 20 to 30% too narrow, by our tests."], "structure": {"cell": {"a": 5.714, "b": 6.646, "c": 5.359}, "sites": [["In", "4a", 0.0908, 0.1235, 0], ["Al", "4a", 0.0761, 0.6256, 0.0028], ["N", "4a", 0.0596, 0.6032, 0.3545], ["N", "4a", 0.1042, 0.147, 0.4061]], "relaxed_in": "r²SCAN", "starting_structure": "a calculated one from the Materials Project"}, "ground_state": {"method": "r²SCAN", "program": "dft", "energy_above_hull_meV_per_atom": 14, "magnetic_order": "none"}, "notes_on_the_results": {"notes": ["No barrier is given for interstitial Al, since the search in the learned potential failed to reach the saddle of a hop that may decide the barrier, and a second search, in PET-OMat, gave no sound path either. So DFT had no sound path to calculate. The search ran in the learned potential PET-MAD, in a supercell of 64 atoms that repeats every 10.3 Å, with the crystal's lattice held. The interstitial and its saddles were then relaxed again in a cell of 256 atoms (15.7 Å), whose energies are given. The potential has no notion of charge. The interstitial can rest in several forms. Form A is at (0.22, 0.87, 0.23), with 3 N at 1.89 to 1.94 Å, 2 more N at 2.39 to 2.44 Å and 3 In at 2.59 to 2.69 Å. Form B, which is 0.09 eV higher, is at (0.28, 0.39, 0.24), with 3 N at 1.86 to 1.90 Å, 1 more N at 2.42 Å and 3 In at 2.58 to 2.69 Å. Form C, which is 0.33 eV higher, is a pair of Al atoms 2.46 Å apart that share one Al site. Form D, which is 0.48 eV higher, is a pair of Al atoms 2.44 Å apart that share one Al site. Energies are counted from the interstitial's lowest form. The interstitial's lowest hops are one from form A to form C, in which 2 atoms move together, by 1.19 and 0.75 Å, with its saddle at 0.47 eV; one from form B to form D, in which 2 atoms move together, by 1.21 and 0.96 Å, at 0.76 eV; one from form A to form D, in which 2 atoms move together, by 2.76 and 1.21 Å, at 0.86 eV; one from form C to form D, of 2.11 Å, at 0.92 eV; one from form A to form C, in which 2 atoms move together, by 2.94 and 1.19 Å, at 0.92 eV. Of 40 candidate hops, 22 were followed to a saddle, and 9 of those proved to be several hops in a row. As the potential relaxes them, without DFT, the hops that it followed to a saddle cross the crystal along a at 0.92 eV, which is at best an upper limit. That figure doesn't count as a value. Halfway along, and roughly relaxed by the potential in the smaller cell, one hop whose saddle wasn't reached lies at 0.55 eV. The search broke down there, so that is no result. Its band had its highest image at 21.24 eV when given up, which is no result either. The search was then repeated with PET-OMat as the potential. As the potential relaxes them, without DFT, the hops that it followed to a saddle cross the crystal along c at 0.46 eV, which fails a check and may be far off. That figure doesn't count as a value. Halfway along, and roughly relaxed by the potential in the smaller cell, 2 hops whose saddles weren't reached lie at −0.20 eV (under the lowest form that was found) and −0.10 eV (under the lowest form that was found). The search broke down there, so that is no result. Their bands had their highest images at 25.21 eV and 2.35 eV when given up, which is no result either. Every barrier, place, length and energy here, but the perfect crystal's, comes from structures that the learned potential relaxed and DFT didn't. Fixed settings of the search for hops, unless a run says otherwise: BFGS relaxes the defect's forms to 0.015 eV/Å or for 150 steps, whichever comes first. Each hop is first relaxed halfway along, in up to 5 of the roomiest ways past the atoms in between. Only hops that may bear on a barrier, and a few more, get a band, by one of those ways. Another way gets one only if its middle lies below that band's top, so a lower way can be missed. A band starts with 5 to 9 images between its ends, and has springs of 1 eV/Å² and the improved tangent. FIRE moves it to 0.3 eV/Å or for 25 steps, and then, with its top image climbing and looser limits for the others, to 0.04 eV/Å or for 80 steps. A band that passes a resting place is split there. A top image that hasn't settled is then moved on its own, by BFGS. A hop is given up if its ends relax to other places, if over 0.12 eV/Å is left on its top image, or if an atom jumps over 2.2 Å between images. In a larger cell BFGS relaxes each form and saddle to 0.01 eV/Å or for 110 steps, with a saddle kept from moving along its band. Any band still running 120 minutes into the search is stopped, and so is any relaxation at 180 minutes. Within one search, any second potential only recalculates the energies, with no atom moved, and its figures aren't given here."]}, "run_times": {"this_calculation": ["The learned potential PET-MAD, relaxations and nudged elastic bands for an interstitial's hops, then single points of the smaller cell in PET-OMat (65 atoms, at least 22 paths, minima and saddles relaxed again with 257 atoms): 66 min on 16 vCPUs (AMD EPYC).", "The learned potential PET-OMat, relaxations and nudged elastic bands for an interstitial's hops, then single points of the smaller cell in PET-MAD (65 atoms, at least 15 paths, minima and saddles relaxed again with 257 atoms): 35 min on 16 vCPUs (AMD EPYC).", "Together these used 27 vCPU-hours."]}}